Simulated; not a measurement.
{"fragment": "RuCp", "formula": "RuC5H5", "abbreviations": {"Cp": "cyclopentadienyl, C5H5"}, "face": "Ru(10-11)", "about": "Part of a network of reactions for the thermal atomic layer deposition of Ru on itself. The slab was cut from the crystal at rev-vdW-DF2's lattice (a = 2.711, c = 4.276 Å), and is 6.5 Å thick, with its lowest 50% of atoms held. In rev-vdW-DF2 its surface energy is 10% above that of the lowest face that was tried, (0001). In rev-vdW-DF2's tests of this slab with Cl, CO and an adatom, a finer k-mesh than the energies' moved an energy of adsorption by up to 0.02 eV (1.0%), a wider cell (where the site was the same) by 0.008 eV (0.4%), and more held layers by 0.09 eV (4.8%), where the percentages are of those energies' mean size.", "method": "Plane-wave PAW DFT. rev-vdW-DF2 made the structures and vibrations, from starts that learned potentials proposed, and r²SCAN+rVV10, optB88-vdW and RPBE are single points on those structures. optB88-vdW is close kin to rev-vdW-DF2, so their agreement shows little, and RPBE has no dispersion, so it binds large fragments too weakly. A star marks what is adsorbed. Each fragment is alone in its cell on a clean face, where a film that grows is crowded and rough. Energies are electronic, with no zero-point energy unless they say so. The slab is Ru56, with its lowest 28 atoms held, in a cell of 0.93 nm² by 22.5 Å, with a dipole correction. Its k-mesh is 2×2 shifted for structures and 3×3 for energies, which are extrapolated from a Gaussian smearing of 0.2 eV. Each energy had a search for lower electronic states. rev-vdW-DF2's also tested for a magnet, and the other methods have spin only where it found one. Free molecules and solids were relaxed in rev-vdW-DF2 too, in cells and meshes of their own, and each method has one cutoff for them and the slab. Atoms count as bonded within 1.22 times the sum of their covalent radii plus 0.1 Å, and hollows of different stacking aren't told apart. Wavenumbers are with the slab held still, so by the reduced mass the stretch of a bond to one of its atoms is too low, by up to about half where that atom is much the lighter.", "search": "The learned potential PET-MAD relaxed 112 starts, which were made by docking it at random sites. It then tried 96 changes to the lowest. Another learned potential relaxed 144 more starts. DFT relaxed 2 of the proposed structures.", "known_errors": ["Against 9 binding energies of H, O and small molecules on Ru, Rh and Ir, derived from measurements, the mean absolute error was 0.33 eV (29% of the mean size) in rev-vdW-DF2, 0.49 (43%) in r²SCAN+rVV10, 0.33 (29%) in optB88-vdW and 0.29 (25%) in RPBE. In rev-vdW-DF2, all of them were too strong. RPBE's error is mostly that of NH₃ and two alkanes, which it binds too weakly or not at all. In rev-vdW-DF2, 7 differences between them of over 0.2 eV (0.61 on average) were 25% off, and 100% had the right sign. So rev-vdW-DF2 missed our pass mark (0.2 eV and 25%, with differences under 50% off and 85% right in sign). Trends between faces are barely tested. No measured case had a halogen, a precursor or a large ligand, or was on Mo or a compound.", "In all 26 whole reactions that were checked against tabulated enthalpies (of metal halides, carbonyls and RuO₄), all four methods put the way from the gaseous precursor to the film too far uphill, by a mean 1.6 to 1.9 eV a molecule (47% to 57% of the mean size). Their spread doesn't show this error, and how it's shared among the steps is unknown.", "A random 75 early fragments were searched again, about three times as hard and from another seed. In rev-vdW-DF2 that found a state over 0.1 eV lower (3% of a mean formation energy) in 6 of them, by at most 0.8 eV. The larger ones among them had had about 50 to 65 starts on PET-MAD, where later ones have 112."], "formation_energy_eV": {"reaction": "Ru(solid) + 5 CH4(g) → Ru(Cp)* + 7.5 H2(g)", "rev-vdW-DF2": 4.3, "r²SCAN+rVV10": 4.79, "optB88-vdW": 4.25, "RPBE": 5.54, "range": "1.29 eV, 27% of their mean size (0.54 eV without RPBE)", "signs": "agree"}, "in_rev-vdW-DF2": {"bonded": "Ru to 4 Ru", "bonds_to_the_slab_Å": {"Ru1–Ru(s)": [2.48, 2.5, 2.59, 2.61]}, "own_bonds_Å": {"Ru1–C2": 2.26, "Ru1–C4": 2.26, "C2–C4": 1.43, "Ru1–C6": 2.29, "C4–C6": 1.43, "Ru1–C8": 2.29, "C6–C8": 1.43, "Ru1–C10": 2.27, "C2–C10": 1.43, "C8–C10": 1.43}, "bader_charge_e": 0.1, "bader_charges_e": {"Ru1": 0.24, "C2": -0.1, "C4": -0.1, "C6": -0.1, "C8": -0.09, "C10": -0.1}, "work_function_eV": {"clean": 5.2, "with_it": 4.41}, "d_band_centre_of_the_bonded_atoms_when_clean_eV": -1.38, "largest_move_of_a_slab_atom_Å": 0.1, "wavenumbers_cm-1": "36 51 56 97 103 153 303 305 322 564 565 781 797 799 807 809 871 874 990 992 1042 1043 1101 1244 1335 1337 1403 1405 3139 3141 3152 3153 3162", "structure_Å": "Ru1 0.00 0.00 1.56; C2 -0.98 0.27 3.58; H3 -2.03 0.55 3.67; C4 0.13 1.18 3.49; H5 0.07 2.26 3.50; C6 1.32 0.40 3.38; H7 2.33 0.79 3.29; C8 0.96 -0.98 3.40; H9 1.64 -1.82 3.31; C10 -0.46 -1.06 3.52; H11 -1.05 -1.98 3.55; Ru(s) 1.31 -1.36 -0.24; Ru(s) 1.32 1.33 -0.23; Ru(s) -1.35 1.42 0.06; Ru(s) -1.35 -1.46 0.05"}, "run_times": ["a search for a fragment's poses with the learned potential PET-MAD (67 atoms): 665 s on 16 vCPUs (Intel Xeon).", "relaxations with a learned potential, and not DFT (67 atoms): 26 s on one shared H100.", "rev-vdW-DF2 relaxation of a slab, 3 runs (56 to 67 atoms): 27 to 670 s each on 16 vCPUs (AMD EPYC, Intel Xeon).", "rev-vdW-DF2 single point on a slab, with a search for lower electronic states, 3 runs (56 to 67 atoms): 19 to 479 s each on 16 vCPUs (AMD EPYC, Intel Xeon).", "r²SCAN+rVV10 single point on a slab, with a search for lower electronic states, 2 runs (56 to 67 atoms): 134 to 248 s each on 16 vCPUs (AMD EPYC, Intel Xeon).", "optB88-vdW single point on a slab, with a search for lower electronic states, 2 runs (56 to 67 atoms): 42 to 45 s each on 16 vCPUs (AMD EPYC).", "RPBE single point on a slab, with a search for lower electronic states, 2 runs (56 to 67 atoms): 45 to 65 s each on 16 vCPUs (AMD EPYC, Intel Xeon).", "rev-vdW-DF2 force constants of an adsorbate by finite differences in the DFT code, 2 runs (67 atoms): 350 to 792 s each on 16 vCPUs (AMD EPYC, Intel Xeon)."]}